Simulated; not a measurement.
{"formula": "CsNaU2O7", "space_group": "P4/mmm", "property": "spin–orbit splittings at the band edges", "method": {"name": "r²SCAN with spin–orbit coupling", "program": "dft", "known_error": "In our tests on 11 semiconductors with no atom heavier than tellurium, r²SCAN's split-off energies were typically 5% under the measured ones (in Carrier and Wei, arXiv:cond-mat/0403409), while its gaps are usually too narrow, and its spin splittings have had only one test against measurement (Sakano et al., arXiv:1205.3005)."}, "notes": ["The bands, and so the gap, were made self-consistent with spin–orbit coupling, with no atom moved.", "The crystal has an inversion, which with time reversal keeps every level twofold, so no band's spins are split.", "The remaining notes are on the crystal's structure and ground state.", "Where empty 5f levels set the gap, that in r²SCAN can be far narrower than a hybrid functional's, and we haven't tested it against measurement.", "With spin–orbit coupling a gap in r²SCAN is usually too narrow, so it needn't be nearer the real one than the gap without."], "values": {"r²SCAN_gap_without_the_coupling_eV": 1.91, "r²SCAN_gap_with_the_coupling_eV": 1.36, "valence_top_at": "Γ", "conduction_bottom_at": "M", "valence_spin_splitting_meV": 0, "valence_spin_splitting_coefficient_α_eV_Å": 0, "conduction_spin_splitting_meV": 0, "conduction_spin_splitting_coefficient_α_eV_Å": 0}, "structure": {"cell": {"a": 4.237, "c": 10.924}, "sites": [["Cs", "1a", 0, 0, 0], ["Na", "1b", 0, 0, 0.5], ["U", "2h", 0.5, 0.5, 0.3085], ["O", "1d", 0.5, 0.5, 0.5], ["O", "2h", 0.5, 0.5, 0.1363], ["O", "4i", 0, 0.5, 0.325]], "relaxed_in": "r²SCAN", "starting_structure": "a calculated one from the Alexandria database"}, "ground_state": {"method": "r²SCAN", "program": "dft", "energy_above_hull_meV_per_atom": 56, "magnetic_order": "none"}, "notes_on_the_results": {"notes": ["Without the coupling, neither edge is a threefold level that lies clear of the other bands, so no split-off energy is given."]}, "run_times": {"this_property": ["r²SCAN+SOC single point with band energies (11 atoms, 64 k-points, with a search for the band edges over many further k-points): 11 s on 16 vCPUs (Intel Xeon)."]}}